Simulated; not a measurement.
{"formula": "MoPd2Cu", "space_group": "P4/mmm", "property": "orbital make-up of the electronic states", "method": {"name": "r²SCAN, with Löwdin's projections of the states", "program": "our DFT code", "known_error": "In our tests on 61 crystals, our DFT code and VASP agreed within 0.05 eV on a centre and 1 point on a share nine times in ten, but another choice of orbitals often changes a share by 10 to 60% of itself, and typically moves a centre by 0.1 eV, or by 0.3 for an early metal's d and 0.7 for a metal's p."}, "notes": ["Our DFT code projects the states on free atoms' orbitals, made orthogonal by Löwdin's method, and our own script averages over energy, so counts and shares are approximate.", "A shell's centre is the mean energy of the middle 80% of its filled states, over all its element's atoms, and its marks are the means around their 10% and 90% points. Its count includes its share of the bonds, so a formally empty shell has one too.", "Energies are from the Fermi level, and states are counted down to −12 eV, or −17 for Mo 4d. A shell may have gaps between its marks, so its centre is a mean and needn't be a level. Weight in a distant band can pull a mark far out, and the centre too.", "Densities of states are of both spins, and are converged to about 5%, except beside narrow peaks and in dips. Those at the Fermi level are averaged over about 0.1 eV, so beside a steep edge they take in its tail.", "The rest of the states lies in shells that aren't named, such as most elements' outer s, or in no orbital, as between the atoms. Most metals' empty p shells aren't projected on, so their neighbours' counts and shares take in part of that weight."], "values": {"filled_shells": {"Mo 4d": {"electrons_per_atom": 5.1, "centre_eV": -2.64, "lower_mark_eV": -5.2, "upper_mark_eV": -0.4}, "Pd 4d": {"electrons_per_atom": 9.2, "centre_eV": -3.41, "lower_mark_eV": -5.2, "upper_mark_eV": -1.2}, "Cu 3d": {"electrons_per_atom": 9.8, "centre_eV": -2.25, "lower_mark_eV": -4.0, "upper_mark_eV": -1.1}}, "states_at_the_fermi_level_per_eV_per_atom": 0.52, "mean_states_per_eV_per_atom_in_ranges_from_the_fermi_level": {"−1.5 to 0 eV": 1.15, "−0.3 to 0 eV": 0.66, "0 to 0.3 eV": 0.49, "0 to 1.5 eV": 0.52}, "shares_at_the_fermi_level_percent": {"Mo 4d": 46, "Pd 4d": 29, "Cu 3d": 7, "the rest": 18}, "states_at_the_fermi_level_per_eV_per_atom_of_its_element": {"Mo 4d": 0.95, "Pd 4d": 0.3, "Cu 3d": 0.15}}, "structure": {"cell": {"a": 2.74, "c": 7.506}, "sites": [["Mo", "1a", 0, 0, 0], ["Pd", "2h", 0.5, 0.5, 0.2606], ["Cu", "1b", 0, 0, 0.5]], "relaxed_in": "r²SCAN", "starting_structure": "a calculated one from the Alexandria database"}, "ground_state": {"method": "r²SCAN", "program": "our DFT code", "energy_above_hull_meV_per_atom": 23, "magnetic_order": "none"}, "notes_on_the_results": {"notes": ["Within 1.5 eV of the Fermi level the density of states, per eV and atom and averaged over about 0.1 eV, is highest (2.00) at the lower end of that range. Within 1.5 eV of the Fermi level it is lowest (0.40) at +1.15 eV."]}, "run_times": {"this_property": ["Our DFT code, r²SCAN single point with density of states (4 atoms, 845 k-points, 5,184-point k-mesh for the density of states): 27 s on 4 vCPUs (AMD EPYC)."]}}